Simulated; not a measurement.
{"formula": "PdAuSn6", "space_group": "C2/m", "property": "orbital make-up of the electronic states", "method": {"name": "r²SCAN, with Löwdin's projections of the states", "program": "our DFT code", "known_error": "In our tests on 61 crystals, our DFT code and VASP agreed within 0.05 eV on a centre and 1 point on a share nine times in ten, but another choice of orbitals often changes a share by 10 to 60% of itself, and typically moves a centre by 0.1 eV, or by 0.3 for an early metal's d and 0.7 for a metal's p."}, "notes": ["Our DFT code projects the states on free atoms' orbitals, made orthogonal by Löwdin's method, and our own script averages over energy, so counts and shares are approximate.", "A shell's centre is the mean energy of the middle 80% of its filled states, over all its element's atoms, and its marks are the means around their 10% and 90% points. Its count includes its share of the bonds, so a formally empty shell has one too.", "Energies are from the Fermi level, and states are counted down to −12 eV, or −17 for Sn 5s and Sn 5p. A shell may have gaps between its marks, so its centre is a mean and needn't be a level. Weight in a distant band can pull a mark far out, and the centre too.", "Densities of states are of both spins, and are converged to about 5%, except beside narrow peaks and in dips. Those at the Fermi level are averaged over about 0.1 eV, so beside a steep edge they take in its tail.", "The rest of the states lies in shells that aren't named, such as most elements' outer s, or in no orbital, as between the atoms. Most metals' empty p shells aren't projected on, so their neighbours' counts and shares take in part of that weight.", "These states are calculated without spin–orbit coupling, which would split Au 5d and Sn 5p.", "The remaining notes are on the crystal's structure and ground state.", "r²SCAN puts grey tin, the reference for Sn, about 0.1 eV per atom too far below white tin, the metal (against the real difference in Mehl et al., arXiv:2010.07168). So a metal's formation energy can be about 0.1 eV too high for each Sn atom, as our fit to measured intermetallics also finds, with a wide scatter. That changes its energy above the hull only where elemental Sn is a competing phase."], "values": {"filled_shells": {"Pd 4d": {"electrons_per_atom": 9.3, "centre_eV": -3.64, "lower_mark_eV": -5.1, "upper_mark_eV": -2.4}, "Au 5d": {"electrons_per_atom": 9.5, "centre_eV": -5.31, "lower_mark_eV": -6.7, "upper_mark_eV": -4.2}, "Sn 5s": {"electrons_per_atom": 1.6, "centre_eV": -6.92, "lower_mark_eV": -9.5, "upper_mark_eV": -2.4}, "Sn 5p": {"electrons_per_atom": 2.5, "centre_eV": -2.73, "lower_mark_eV": -7.3, "upper_mark_eV": -0.4}}, "states_at_the_fermi_level_per_eV_per_atom": 0.51, "mean_states_per_eV_per_atom_in_ranges_from_the_fermi_level": {"−1.5 to 0 eV": 0.56, "−0.3 to 0 eV": 0.5, "0 to 0.3 eV": 0.49, "0 to 1.5 eV": 0.35}, "shares_at_the_fermi_level_percent": {"Sn 5p": 83, "Sn 5s": 8, "Pd 4d": 2, "Au 5d": 1, "the rest": 5}, "states_at_the_fermi_level_per_eV_per_atom_of_its_element": {"Pd 4d": 0.098, "Au 5d": 0.05, "Sn 5s": 0.053, "Sn 5p": 0.57}}, "structure": {"cell": {"a": 13.659, "b": 9.54, "c": 9.517, "beta": 135.61}, "sites": [["Pd", "4e", 0.25, 0.25, 0], ["Au", "4f", 0.25, 0.25, 0.5], ["Sn", "4i", 0.1578, 0, 0.9898], ["Sn", "4i", 0.1491, 0, 0.2945], ["Sn", "8j", 0.0028, 0.3437, 0.6584], ["Sn", "8j", 0.1562, 0.3457, 0.1488]], "relaxed_in": "r²SCAN", "starting_structure": "a calculated one from the Alexandria database"}, "ground_state": {"method": "r²SCAN", "program": "our DFT code", "energy_above_hull_meV_per_atom": 82, "magnetic_order": "none"}, "notes_on_the_results": {"notes": ["Within 1.5 eV of the Fermi level the density of states, per eV and atom and averaged over about 0.1 eV, is highest (0.65) at the lower end of that range. Within 1.5 eV of the Fermi level it is lowest (0.099) at +0.95 eV."]}, "run_times": {"this_property": ["Our DFT code, r²SCAN single point with density of states (16 atoms, 6×6×6 k-mesh, 10×10×10 k-mesh for the density of states): 64 s on 16 vCPUs (AMD EPYC)."]}}